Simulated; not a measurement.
{"formula": "Sr3YFeO6", "space_group": "R-3c", "property": "lattice thermal conductivity", "of": {"temperature_K": 300}, "method": {"name": "the phonons' Boltzmann equation with three-phonon, four-phonon and isotope scattering but none by spins, and wave-like tunnelling between branches, on forces from r²SCAN+U", "program": "The DFT code, phono3py 4.13 and FourPhonon 1.3, with our own scripts for the force constants", "known_error": "In our test of r²SCAN near 300 K on 44 crystals that are bonded in three dimensions, it lay typically 13% above single crystals' measured values and 50% above polycrystals', and one in ten was off by a factor of 2. None of those was a metal or a magnet, or held hydrogen."}, "notes": ["The crystal is taken as perfectly ordered, and any mixing of its elements on one kind of site, as in a solid solution, would usually lower the conductivity, and greatly if their masses differ widely.", "The conductivity is a mean over directions, for the perfect lattice as it is at 0 K, whether or not that survives to this temperature.", "The force constants were fitted to the forces in 32 randomly displaced supercells, with Born charges found by perturbation theory with PBEsol+U, on the crystal as relaxed in that, with a U of 3.5 eV on Fe.", "The strongest bonds set the cubic forces' share, which says little of a loosely held atom.", "The carriers' medians are weighted by the heat that each mode carries, and that of the free path needn't be the product of the other two. These medians follow whichever modes still carry the heat, so more scattering can raise them.", "Branches are counted from the lowest at each wavevector.", "The phonons' mesh has 375 wavevectors, and a listed mode's share of the heat is that of all its equivalent wavevectors together. The modes nearest Γ also stand for the longer waves that the mesh misses, so their shares, and those of the lowest frequencies, depend on the mesh.", "Tunnelling between branches is in the conductivity, and is left out of the shares of the heat and of the medians.", "The heat capacity and the diffusivity too are the vibrations' alone.", "Wavevectors q are in the reciprocal axes of the conventional cell.", "The remaining notes are on the crystal's structure and ground state.", "In our tests on oxides, the gap in r²SCAN with a U missed measured ones by 0.5 eV on average, and was about as often too wide as too narrow.", "r²SCAN+U can choose the wrong magnetic order, or give one to a crystal that really has none."], "values": {"conductivity_W_per_m_K": 5.3, "conductivity_by_axis_W_per_m_K": {"a": 4.2, "b": 4.2, "c": 7.7}, "isotopically_pure_conductivity_W_per_m_K": 5.4, "conductivity_in_100_nm_grains_W_per_m_K": 4.0, "conductivity_by_axis_within_one_100_nm_grain_W_per_m_K": {"a": 3.0, "b": 3.0, "c": 5.9}, "frequency_below_which_heat_is_carried_in_100_nm_grains_cm-1": {"50%": 87, "90%": 283}, "percent_of_heat_by_the_lowest_three_branches_in_100_nm_grains": 57, "lattice_thermal_diffusivity_mm2_per_s": 2.2, "isochoric_heat_capacity_MJ_per_m3_K": 2.45, "heat_carriers": {"median_free_path_nm": 24, "median_speed_km_per_s": 3.2, "median_lifetime_ps": 6.6, "percent_of_heat_capacity_that_carries_half_the_heat": 1.0}, "frequency_below_which_heat_is_carried_cm-1": {"50%": 71, "90%": 223}, "percent_of_heat_by_frequency_cm-1": {"0 to 50": 33, "50 to 100": 38, "100 to 150": 11, "150 to 200": 5, "200 to 250": 6, "250 to 300": 3, "300 to 350": 2, "over 350": 4}, "percent_of_heat_by_branch": {"1": 20, "2": 25, "3": 23, "4": 4, "5": 1, "6": 0, "7 to 66": 27}, "modes_that_carry_the_most_heat": [{"branch": 3, "at": "q = (1/5, 0, 0)", "equivalent_wavevectors": 6, "frequency_cm-1": 46, "speed_km_per_s": 5.7, "lifetime_ps": 17, "percent_of_heat": 4.9}, {"branch": 3, "at": "q = (0, 0, 1/5)", "equivalent_wavevectors": 2, "frequency_cm-1": 43, "speed_km_per_s": 7.0, "lifetime_ps": 37, "percent_of_heat": 3.8}, {"branch": 1, "at": "q = (1/5, 0, 0)", "equivalent_wavevectors": 6, "frequency_cm-1": 26, "speed_km_per_s": 3.2, "lifetime_ps": 38, "percent_of_heat": 3.3}, {"branch": 2, "at": "q = (1/5, 0, 0)", "equivalent_wavevectors": 6, "frequency_cm-1": 26, "speed_km_per_s": 3.3, "lifetime_ps": 34, "percent_of_heat": 3.2}, {"branch": 2, "at": "q = (1/5, 0, 1/5)", "equivalent_wavevectors": 6, "frequency_cm-1": 39, "speed_km_per_s": 3.9, "lifetime_ps": 27, "percent_of_heat": 2.8}, {"branch": 3, "at": "q = (1/5, 0, 1/5)", "equivalent_wavevectors": 6, "frequency_cm-1": 59, "speed_km_per_s": 5.8, "lifetime_ps": 12, "percent_of_heat": 2.7}, {"branch": 3, "at": "q = (0, 1/5, 1/5)", "equivalent_wavevectors": 6, "frequency_cm-1": 57, "speed_km_per_s": 5.7, "lifetime_ps": 12, "percent_of_heat": 2.6}, {"branch": 2, "at": "q = (0, 1/5, 1/5)", "equivalent_wavevectors": 6, "frequency_cm-1": 39, "speed_km_per_s": 3.8, "lifetime_ps": 26, "percent_of_heat": 2.6}], "heat_capacity_weighted_anharmonic_linewidth_percent_of_frequency": 2.6, "cubic_forces_at_classical_thermal_displacements_percent_of_harmonic": 14, "four_phonon_percent_of_heat_carrying_phonons_scattering": 6, "tunnelling_percent_of_conductivity": 11}, "structure": {"cell": {"a": 9.804, "c": 11.37}, "sites": [["Sr", "18e", 0.3664, 0, 0.25], ["Fe", "6b", 0, 0, 0], ["Y", "6a", 0, 0, 0.25], ["O", "36f", 0.021, 0.176, 0.3889]], "relaxed_in": "r²SCAN+U (U = 2.5 eV on Fe)", "starting_structure": "a guess, made by putting other elements into a known structure and scaling its cell"}, "ground_state": {"method": "r²SCAN+U", "program": "dft", "energy_above_hull_meV_per_atom": 27, "magnetic_order": "antiferromagnetic"}, "notes_on_the_results": {"notes": ["The forces are those of the antiferromagnetic state that was calculated, at 0 K. Its spins then have less symmetry than the crystal, so the fit averages the force constants over their domains, and misses the harmonic forces by 0.2%. Heat that the spins carry is left out, and so is their scattering of phonons. That scattering would lower the lattice's part, above all where the spins are disordered. In our test at 300 K, MnF₂, MnO and MnTe, and NiO and Fe₂O₃ with a U, came out at 0.7 to 1.4 times their measured conductivities, but Cr₂O₃ at 3.4 times.", "The conductivity would be 6% higher without four-phonon scattering, and unchanged in the relaxation-time approximation.", "Our own correction for the longest sound waves, which phono3py's mesh samples poorly, gives 12% of the conductivity.", "The grains' walls are taken to scatter every phonon. The conductivity in grains includes 0.59 W/(m K) of tunnelling, which was calculated again with the walls' scattering added to the modes' widths. The values by axis within one grain include tunnelling.", "Tunnelling isn't calculated again for the mean values without four-phonon scattering and with one isotope of each element, but is held at 0.59 W/(m K).", "By the fitted force constants, the lowest optical mode at Γ is 105 cm⁻¹, moving the atoms mostly perpendicular to c, with 54% of its kinetic energy on Sr and 37% on Y; and the lowest mode of the waves that double the cell, at q = (1/2, 0, 1/2), is 71 cm⁻¹, moving the atoms mostly perpendicular to c, with 53% of its kinetic energy on Sr, 22% on Y and 16% on O. A mode can be low because its atoms are heavy, so these shares needn't show which atom is held most loosely.", "A separate calculation of its harmonic spectrum, by frozen waves, found no imaginary mode at its own wavevectors."]}, "run_times": {"this_property": ["Drawing of randomly displaced supercells: 4 s on 4 vCPUs (AMD EPYC).", "r²SCAN+U single point, 36 runs (spin-polarised): from 26 s (132 atoms, 2 k-points) to 2.5 min (220 atoms, 4 k-points) on 16 vCPUs (AMD EPYC), summing to 43 min.", "PBEsol+U single point (44 atoms, 16 k-points, spin-polarised): 42 s on 4 vCPUs (AMD EPYC).", "PBEsol+U single point (44 atoms, 4×4×4 k-mesh, spin-polarised): 31 s on 16 vCPUs (AMD EPYC).", "PBEsol+U relaxation (44 atoms, 16 k-points, spin-polarised, 5 steps): 23 s on 16 vCPUs (AMD EPYC).", "PBEsol+U single point with band energies, 2 runs (44 atoms, 4×4×4 k-mesh, spin-polarised): 63 s (bands at 25 k-points) and 65 s (bands at 27 k-points) on 16 vCPUs (AMD EPYC).", "PBEsol+U DFPT permittivity and Born charges with their ground state (44 atoms, 3×3×3 k-mesh, further k-points of its own for the field's response, spin-polarised): 2.2 min on 16 vCPUs (AMD EPYC).", "phono3py and FourPhonon, phonon Boltzmann transport with three-phonon scattering and randomly sampled four-phonon processes, after a fit of force constants to given forces (22 atoms, 375 three-phonon q-points): 7.7 min on 16 vCPUs (AMD EPYC).", "Together these used 15 vCPU-hours."]}}